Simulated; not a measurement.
{"formula": "Sr2AgGa5", "space_group": "Cmcm", "property": "optical response and colour of a metal", "method": {"name": "r²SCAN", "program": "dft", "known_error": "In our tests on 21 metals, its reflectance near 633 nm missed the measured one by 4 percentage points in the median, but by 19 to 28 in copper, TiN and AuAl₂, and in an earlier test by 38 in VN."}, "notes": ["The spectrum is that of independent particles, without local fields or spin–orbit coupling. The free electrons' damping isn't calculated, but taken as 0.1 eV. The transitions between bands are smeared by 0.1 eV, and their lifetimes, which would smooth peaks and dips, are left out.", "A reflectance is a flat surface's at normal incidence, and the colour is that of its mirror reflection in daylight. They and ε are means over polarisations. The film is free-standing and has that mean ε, and the sunlight is AM1.5G. The sphere is far smaller than the wavelength, and a value for a range is a mean over photon energy. The dip is the lowest clear local minimum from 390 to 750 nm, and its place is only rough.", "The lowest plasmon is taken as the first energy at which ε₁ rises through zero with an ε₂ under 2, or under 5 if that zero is sharp. The strongest peak of energy loss can lie far higher. Over 8 eV ε₁ often grazes zero, so the plasmon can be many eV wide, and another zero could have counted. Its energy hasn't been tested against measurement."], "values": {"unscreened_plasma_energy_of_free_electrons_eV": 3.39, "least_unscreened_plasma_energy_over_polarisations_eV": 2.29, "polarisation_of_plasmon_and_onset": "along a", "lowest_plasmon_eV": 12.05, "interband_onset_eV": null, "reflectance_percent": {"450 nm": 58, "550 nm": 56, "633 nm": 57, "650 nm": 57}, "permittivity_at_633_nm": {"ε1": -1.7, "ε2": 22}, "dip_in_reflectance": {"wavelength_nm": 580, "reflectance_percent": 55}, "interband_ε2": {"0.5 eV": 72, "0.75 eV": 58, "1 eV": 36, "1.25 eV": 33, "1.5 eV": 26, "2 eV": 22, "3 eV": 15, "5 eV": 4.6}, "plasmonic_quality_−ε1/ε2_at_633_nm": 0.08, "colour_CIELAB": {"L*": 80, "a*": 0, "b*": -1, "C*": 1}, "sunlight_absorbed_by_an_opaque_piece_percent": 39, "daylight_through_a_10_nm_film_percent": 21, "width_of_hyperbolic_range_eV": 0.0, "absorption_of_a_small_sphere_in_water_um2_per_um3": {"400 to 700 nm": 14, "700 to 1350 nm": 4.8}, "mean_interband_ε2_from_800_to_2500_nm": 43}, "structure": {"cell": {"a": 4.424, "b": 17.413, "c": 9.305}, "sites": [["Sr", "4a", 0, 0, 0], ["Sr", "4c", 0, 0.2027, 0.25], ["Ag", "4c", 0, 0.5595, 0.25], ["Ga", "4c", 0, 0.4093, 0.25], ["Ga", "8f", 0, 0.1885, 0.6083], ["Ga", "8f", 0, 0.3522, 0.515]], "relaxed_in": "r²SCAN", "starting_structure": "a calculated one from the Alexandria database"}, "ground_state": {"method": "r²SCAN", "program": "dft", "energy_above_hull_meV_per_atom": 56, "magnetic_order": "none"}, "notes_on_the_results": {"notes": ["The free electrons' plasma energy is 3.39 eV (4.0 along a, 2.3 along b and 3.6 along c). The plasmon is given for light polarised along a, where the crystal conducts best. That polarisation's ε₁ first rises through zero at 0.90 eV, but with an ε₂ of 24 that is too damped to count as a plasmon. The lowest zero that is sharp, or has little loss, is the plasmon at 12.05 eV.", "For light polarised along a, the ε₂ of the transitions between bands is already over 1 at 0.3 eV, the lowest energy that is looked at, so no onset is given. A clear window, in which it stays under 1 just above the plasmon, is looked for only where the plasmon lies under 5 eV.", "At 633 nm, by axis, ε is 2.3 + 29i along a, −3.5 + 20i along b and −3.9 + 16i along c. Depending on the polarisation, it reflects 58% along a, 57% along b and 56% along c, a contrast of 3 points by the unrounded values.", "The absorption of a small sphere of it in water has no strong, clear peak between 0.5 and 5 eV, but rises to 107 μm² per μm³ by 5 eV. The sphere's plasmon needs ε₁ near −3.5 and a small ε₂.", "From 0.90 eV to 2.02 eV, ε₁ is negative for one polarisation and positive for another, and that is the widest of several such stretches. But to count as hyperbolic it has to be larger in size than ε₂ in both, and no such range is 0.05 eV wide. Within that stretch it comes nearest at 1.08 eV, where ε is 9.2 + 26i along a, −10 + 44i along b and −12 + 34i along c."]}, "run_times": {"this_property": ["r²SCAN single point with independent-particle optics (16 atoms, 192 k-points, 96-point k-mesh for the optics, 227 bands, k·p interpolation between the k-points): 60 s on 16 vCPUs (AMD EPYC)."]}}